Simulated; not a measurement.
{"formula": "LaPdBi", "space_group": "F-43m", "property": "relaxed structure and ground state", "method": {"name": "revPBE", "program": "dft", "in_general": "The crystal is relaxed with density functional theory in a plane-wave PAW code, using revPBE, a GGA functional, with spin. DFT starts from a learned potential's guess (PET-MAD or PET-OMat) where that lies near the starting structure, and from the starting structure too where the guess goes far. A few collinear magnetic orders are tried wherever a moment survives, and the relaxation keeps the starting symmetry unless such an order lowers it. All this is at 0 K, for perfectly ordered crystals, without zero-point energy, spin–orbit coupling, a Hubbard U or long-range dispersion forces.", "caveats": ["Spin–orbit coupling, which is left out, may narrow or close this gap. In our tests on 266 insulators with bismuth, pooled over methods from PBE and r²SCAN to hybrids and G₀W₀, it took 0.45 eV off the gap in the median, and up to 1.7."]}, "structure": {"cell": {"a": 7.003}, "sites": [["La", "4a", 0, 0, 0], ["Pd", "4c", 0.25, 0.25, 0.25], ["Bi", "4b", 0.5, 0.5, 0.5]], "relaxed_in": "revPBE", "starting_structure": "a calculated one from the Materials Project", "before_relaxation": {"space_group": "F-43m", "cell": {"a": 6.925}, "sites": [["La", "4a", 0, 0, 0], ["Pd", "4c", 0.25, 0.25, 0.25], ["Bi", "4b", 0.5, 0.5, 0.5]]}}, "values": {"volume_Å3_per_atom": 28.62, "density_g_per_cm3": 8.79, "formation_energy_eV_per_atom": -0.983, "band_gap_eV": 0.17, "least_direct_gap_eV": 0.17, "magnetic_order": "none"}, "notes_on_the_results": {"notes": ["Relaxed LaPdBi: space group F-43m, 3 atoms in the primitive cell, 28.62 Å³ per atom, 8.79 g/cm³", "Neighbours: La has 4 Pd at 3.03 Å and 6 Bi at 3.50 Å. Pd has 4 Bi at 3.03 Å and 4 La at 3.03 Å. Bi has 4 Pd at 3.03 Å and 6 La at 3.50 Å.", "Formation energy: −0.983 eV per atom, from double hcp La (space group P6_3/mmc), fcc Pd (space group Fm-3m, ferromagnetic in revPBE, unlike the real metal) and rhombohedral Bi (space group R-3m).", "Magnetism: no moments survive from a start with parallel spins.", "Band gap (revPBE): 0.17 eV, direct, at Γ. Spin–orbit coupling, which is left out, may narrow or close this gap. In our tests on 266 insulators with bismuth, pooled over methods from PBE and r²SCAN to hybrids and G₀W₀, it took 0.45 eV off the gap in the median, and up to 1.7."]}, "run_times": {"this_calculation": ["revPBE single point, 5 runs (3 atoms): from 3 s (432 k-points) to 17 s (8×8×8 k-mesh) on 4 vCPUs, summing to 50 s.", "revPBE relaxation (3 atoms, 6×6×6 k-mesh, 4 steps): 8 s on 4 vCPUs (AMD EPYC).", "revPBE single point with band energies, 3 runs (3 atoms, 7×7×7 k-mesh): from 3 s (bands at 2 k-points) to 9 s (bands at 68 k-points) on 4 vCPUs, summing to 15 s.", "Together these used 4.9 vCPU-minutes."]}}